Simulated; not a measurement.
{"title": "A matched pair for the selective deposition of TiO₂: Ti(NMe₂)₄, with BuSH as the inhibitor, on Ru(0001) and on SiO₂", "precursor": "Ti(NMe₂)₄ [tetrakis(dimethylamido)titanium]", "inhibitor": "BuSH [butanethiol]", "co-reactant": "H₂O [water]", "series": ["Selective deposition: each precursor, after BuSH [butanethiol], on two surfaces. The first is bare Ru(0001), and the second is amorphous SiO₂ with 4.1 OH per nm²", "Selective deposition: Ti(NMe₂)₄ [tetrakis(dimethylamido)titanium], after each inhibitor, on two surfaces. The first is bare Ru(0001), and the second is amorphous SiO₂ with 4.1 OH per nm²"], "method": "Plane-wave PAW DFT, on periodic slabs. Learned potentials quenched any glass and proposed the poses and paths, and r²SCAN+rVV10 refined the lowest, so it gives the structures, bond lengths and charges. The other functionals' energies are single points on those structures, with hybrids only where the slab has a gap. A lower pose or path may exist, and only a few sorts of first reaction were searched. On a layer those were up to three sorts at what is left of the surface, and one attack on the inhibitor.", "known_errors": "Such calculations failed our test of whether they predict a measured selectivity. A kinetic rule, which we fixed beforehand, turned their energies into a call of growth on one surface, on the other, or with no selectivity. It was right for 22 of 50 published cases (44%), where always saying “no selectivity” is right for 25. Of the 25 selective cases it got 6 and had 3 backwards, and it called 9 of the other 25 selective. Where all the functionals agreed it was right for 19 of 38. On 24 further cases it got 11, as does that same guess. This tests the slabs, the energies and that rule together, and says nothing of any one energy's accuracy. The simpler comparisons of rates that are given here weren't tested themselves, and neither they nor the methods' agreement should be read as a forecast of whether or where a film grows. Each surface is one small, ideal patch, which is taken to stay as it is. A rate is that of the most reactive site that was found, however scarce, so a face with few such sites can seem as reactive as one with many. Steps, grain boundaries, dirt, later reactions, the precursor's decomposition in the gas and the growth of nuclei are left out, so a ratio of first steps' rates isn't a film's selectivity. This method's transition states missed our check against measurements: r²SCAN+rVV10 put 18 of 19, mostly of small molecules on silicon and metals, lower against the gas than experiments do, and was off by 0.38 eV on average (76% of their mean size, or 3.7 decades in a rate at 250 °C), and rev-vdW-DF2 by 0.30 eV (59%). A second check judged r²SCAN+rVV10's mean errors by pass marks that we fixed beforehand. Its measurements are mostly of small molecules, and its desorptions mostly of weakly bound ones, near 200 K. The 55 free-energy barriers to desorption from metals were 22% off, mostly too high, which passes, but is no better than guessing one value for all (rev-vdW-DF2 was 30% off, mostly too low, and misses). Without Au and Ag r²SCAN+rVV10's error is 32%, which would miss. The 31 on bare oxides and graphite were 18% off, which passes (rev-vdW-DF2 was 29% off, and misses). The 20 prefactors of desorption were 1.5 decades off, mostly too high, which only just passes, but is no better than guessing one value for all. The 16 free-energy barriers to a first reaction on metals were 26% off, mostly too low, which misses (rev-vdW-DF2 was 26% off, mostly too low, and misses). The 14 free-energy barriers to a layer's decomposition on metals were 51% off, mostly too high, which misses, and is no better than guessing one value for all (rev-vdW-DF2 was 50% off, and misses). The worst was four times too high, in a perfect layer that left its fragments no free site, and 3 more layers gave no value. The 10 chances that a precursor reacts at a collision were 4.2 decades off, too high in 8, which misses, and is no better than guessing one value for all (rev-vdW-DF2 was 4.0 decades off, too high in 8, and misses). About half of those references are our estimates from the dose that saturates a face, whereas the calculation is for its best site. The 12 chances that H₂ or CH₄ reacts at a collision with a metal were 1.6 decades off, too high in 12, which passes (rev-vdW-DF2 was 1.0 decades off, too high in 10, and passes). The 43 full layers' densities were 27% off, which misses. On metals the outcome was right for 42 of 43 molecules that react on heating, and 18 of 27 that leave whole, which misses. Another 5 of its slowest cases hadn't ended. No rate was checked for a precursor of Mo, Ru or Hf, on a native oxide, or for any precursor on a layer. The SiO₂ slab isn't in its lowest form. The values here count from the slab as it was prepared, unless they say otherwise.", "definitions": "Energies are electronic ones, in eV, with no zero-point term. A binding energy, a top and a reaction energy count from the surface and the molecule apart, and are negative where they lie lower. A reaction's top is its highest saddle, or what stands in for one, and its products may lie higher still. Its barrier is that top above the whole molecule's bound state, as it's given. No barrier was searched between that state and the gas or a path's start, so the desorption barrier is taken as the binding's size. A reaction's values are those of the site where its path was followed, and its product may lie lower at another. A table of the fastest reaction's rates takes each method's own fastest at each temperature. But on a layer each reaction's way in from the gas was followed too, and gives the top where it's the harder step. A layer's loss counts from the intact layer, with any co-reactant apart. It's that of one of the better-held molecules, so a weaker one may go sooner, and the last ones later. A method that has no value for it is given r²SCAN+rVV10's in the fates. Those and the uptakes are a freshly dosed layer's, before any co-reactant. A star marks what is bound to the surface, and ·H a molecule or ligand that has taken up a hydrogen.", "rates": {"about": "Rates are by transition-state theory, from each named method's energies on r²SCAN+rVV10's structures, with a value for each temperature. The spread is the range of the methods' logarithms. rev-vdW-DF2 and optB88-vdW are close kin, so their agreement shows little. Gases are ideal, with their translation, rigid rotation, symmetry number and spin. Calculated vibrations are r²SCAN+rVV10's harmonic ones, of the whole molecule and of the surface's light atoms that it engages. A small imaginary one counts as real, and any under 50 cm⁻¹ is raised to that. Estimated vibrations come from a rule of ours, which turns a gas's rigid motions into soft vibrations and is fitted to calculated ones, so their prefactors are only typical ones. On 919 calculated states, most of them outside that fit, it misses the free energy's thermal part by 12% on average (about 13-fold in a rate at 280 °C), and by far more with bulky ligands, so it's shifted to match a like calculated state where there is one. For a bulky precursor that is bonded or reacting on an insulator's layer, that shift instead comes from fits of ours to how tightly its structure is held, made on about 4,000 calculated states. With each face left out in turn, they miss those states' thermal part by 5% on average (about threefold in a rate at 250 °C). They're less sure in the most crowded states, and at a top that is no saddle. On a conductor's layer the same fits are used, and are less sure, since they were made on insulators. They're corrected there by half of their mean miss on the clean face, for that precursor or else for others. Every site is taken to cover 0.2 nm², to match the calculated one, to ignore its neighbours and to trap each molecule that strikes it while it's empty. Desorption follows from that by detailed balance. “At once” marks a constant over kT/h, about 10¹³ s⁻¹, where this theory fails and no spread is given. A reaction's rate is how fast an unreacted site is converted for good, if that were its only reaction. A product can fall back until its by-product leaves, or until a further step uses it up, which is assumed to take a second. Only the time that a site spends unreacted is counted, so a rate can exceed that step's. A layer's group that leaves as a molecule counts as lost only once it's in the gas. An H atom that splits off an arriving molecule on a metal is assumed not to return. The rate includes the wait for a molecule, so it can't exceed the collisions, and methods that all reach that limit may still differ on the barrier. Tunnelling, other conformers and a weakly bound molecule's free gliding are left out, so the spread isn't the whole error. These are single steps on an ideal face, and not rates of growth.", "celsius": [150, 250, 350], "pressures_Pa": {"precursor": 10, "inhibitor": 100, "co-reactant": 100}}, "surfaces": {"Ru(0001)": {"is": "bare Ru(0001)", "work_function_eV": {"r²SCAN+rVV10": 5.15}}, "SiO₂": {"is": "amorphous SiO₂ with 4.1 OH per nm²", "note": "This is one patch of 1.5 nm² of one glass, whose sites differ from each other and from other patches'. It has strained small rings, and hollows about 5 Å deep.", "slab's_band_edges_from_the_vacuum_eV": {"r²SCAN+rVV10": {"highest_filled": -8.15, "lowest_empty": -1.93}, "HSE06-D3(BJ)": {"highest_filled": -9.09, "lowest_empty": -1.75}}}}, "precursor_on_the_clean_surfaces": {"Ru(0001)": {"cell": "1.01 nm², 64 atoms before the gas, 3×3 k-points and 510 eV", "doubts": ["Some of these results are doubtful; see the notes after them."], "whole_molecule": {"held_by": "3 bonds between its Ti and the face's Ru and 3 bonds between its N and the face's Ru", "shortest_distances_Å": {"its Ti to the face's Ru": 2.76, "its N to the face's Ru": 2.16}, "its_most_stretched_bond": "Ti–N, by 8%", "bader_charge_of_the_bound_molecule_e": -0.11, "binding_energy_eV": {"r²SCAN+rVV10": -3.74, "rev-vdW-DF2": -3.02, "optB88-vdW": -2.98, "spread": "0.76 eV (20%)"}, "vibrations": "calculated", "desorption": {"log10_rate_constant_per_second": {"r²SCAN+rVV10": [-20.6, -12.1, -6.3], "rev-vdW-DF2": [-12.0, -5.1, -0.5], "optB88-vdW": [-11.5, -4.8, -0.2], "spread": [9.1, 7.3, 6.1]}}}, "fastest_reaction_by_r²SCAN+rVV10_at_250_C": {"equation": "Ti(NMe₂)₄ → C₈H₂₃N₄Ti* + H*, by C–H scission", "doubts": ["Some of these results are doubtful; see the notes after them."], "sort": "scission of one of its C–H bonds", "lengths_at_its_top_Å": {"C–H, parting": 1.52}, "bader_charge_of_the_gas's_atoms_at_its_end_e": -0.6, "reaction_energy_eV": {"r²SCAN+rVV10": -4.35, "rev-vdW-DF2": -3.58, "optB88-vdW": -3.42, "spread": "0.93 eV (21%)"}, "vibrations": "calculated", "notes_on_the_results": {"doubts": ["On its path the molecule comes near its periodic image, so the values include that contact."]}}, "other_reactions": [{"equation": "Ti(NMe₂)₄ → Ti(NMe₂)₃* + NMe₂*", "no_result": "DFT followed it, but its top, its product or its rate was unsound, so its values are left out. As calculated it wasn't clearly faster than those that are given, though it might be."}], "notes_on_the_results": {"doubts": ["The bound molecule comes within 3.0 Å of its periodic image, so its energy includes that contact."]}}, "SiO₂": {"cell": "1.45 nm², 101 atoms before the gas, 1×1 k-points and 540 eV", "whole_molecule": {"held_by": "2 hydrogen bonds between its N and the face's H", "shortest_distances_Å": {"its N to the face's H": 1.61}, "bader_charge_of_the_bound_molecule_e": 0.18, "binding_energy_eV": {"r²SCAN+rVV10": -1.29, "rev-vdW-DF2": -1.15, "optB88-vdW": -1.47, "HSE06-D3(BJ)": -1.28, "ωB97M-V": -1.2, "spread": "0.32 eV (25%)"}, "vibrations": "calculated", "desorption": {"log10_rate_constant_per_second": {"r²SCAN+rVV10": [5.9, 8.7, 10.6], "rev-vdW-DF2": [7.6, 10.0, 11.7], "optB88-vdW": [3.8, 7.0, 9.1], "HSE06-D3(BJ)": [6.0, 8.8, 10.6], "ωB97M-V": [7.1, 9.6, 11.3], "spread": [3.8, 3.0, 2.6]}}}, "fastest_reaction_by_r²SCAN+rVV10_at_250_C": {"equation": "O–H* + Ti(NMe₂)₄ → O–Ti(NMe₂)₃* + HNMe₂", "doubts": ["Some of these results are doubtful; see the notes after them."], "sort": "exchange of its NMe₂ with the face's O–H", "lengths_at_its_top_Å": {"O–H, parting": 1.6, "H–N, forming": 1.05, "Ti–O, forming": 2.54}, "reaction_energy_with_the_by_product_in_the_gas_eV": {"r²SCAN+rVV10": -1.5, "rev-vdW-DF2": -1.35, "optB88-vdW": -1.66, "HSE06-D3(BJ)": -1.55, "ωB97M-V": -1.51, "spread": "0.31 eV (21%)"}, "desorption_barrier_of_the_by_product_eV": {"r²SCAN+rVV10": 0.34, "rev-vdW-DF2": 0.29, "optB88-vdW": 0.35, "HSE06-D3(BJ)": 0.24, "ωB97M-V": 0.24, "spread": "0.11 eV (32%)"}, "vibrations": "calculated and estimated", "notes_on_the_results": {"doubts": ["Its top has no imaginary vibration among the atoms that were moved, so it's very flat, or needs more of the face to move.", "One of its bonds parts where no saddle was located, so its saddle is that of another stage.", "Its saddle is very loose, or another motion's."]}}}}, "inhibitor_on_the_clean_surfaces": {"Ru(0001)": {"cell": "1.01 nm², 64 atoms before the gas, 3×3 k-points and 510 eV", "whole_molecule": {"held_by": "2 bonds between its S and the face's Ru", "shortest_distances_Å": {"its S to the face's Ru": 2.3}, "bader_charge_of_the_bound_molecule_e": -0.01, "binding_energy_eV": {"r²SCAN+rVV10": -2.08, "rev-vdW-DF2": -1.77, "optB88-vdW": -1.71, "spread": "0.37 eV (18%)"}, "vibrations": "calculated", "desorption": {"log10_prefactor_per_second_at_250_C": 18.3, "log10_rate_constant_per_second": {"r²SCAN+rVV10": [-5.8, -1.2, 1.9], "rev-vdW-DF2": [-2.1, 1.8, 4.5], "optB88-vdW": [-1.4, 2.4, 4.9], "spread": [4.4, 3.6, 3.0]}}}, "fastest_reaction_by_r²SCAN+rVV10_at_250_C": {"equation": "BuSH → SBu* + H*, by S–H scission", "sort": "scission of its S–H bond", "lengths_at_its_top_Å": {"S–H, parting": 1.4}, "bader_charge_of_the_gas's_atoms_at_its_end_e": -0.54, "vibrations": "calculated", "log10_prefactor_per_second_at_250_C": 12.3}, "other_reactions": [{"equation": "BuSH → C₄H₉S* + H*, by C–H scission", "doubts": ["Some of these results are doubtful; see the notes after them."], "notes_on_the_results": {"doubts": ["Its reaction energy is that of a lower form of the product, to which no way was calculated."]}}]}, "SiO₂": {"cell": "1.45 nm², 101 atoms before the gas, 1×1 k-points and 540 eV", "whole_molecule": {"held_by": "2 hydrogen bonds between its S and the face's H", "shortest_distances_Å": {"its S to the face's H": 2.17}, "bader_charge_of_the_bound_molecule_e": 0.09, "binding_energy_eV": {"r²SCAN+rVV10": -0.94, "rev-vdW-DF2": -0.9, "optB88-vdW": -1.14, "HSE06-D3(BJ)": -1.03, "ωB97M-V": -0.94, "spread": "0.24 eV (26%)"}, "vibrations": "calculated", "desorption": {"log10_prefactor_per_second_at_250_C": 17.4, "log10_rate_constant_per_second": {"r²SCAN+rVV10": [7.6, 9.5, 10.8], "rev-vdW-DF2": [8.1, 9.9, 11.1], "optB88-vdW": [5.2, 7.5, 9.1], "HSE06-D3(BJ)": [6.5, 8.6, 10.0], "ωB97M-V": [7.6, 9.5, 10.8], "spread": [2.9, 2.4, 2.0]}}}, "fastest_reaction_by_r²SCAN+rVV10_at_250_C": {"equation": "OH* + BuSH → SBu* + H₂O", "sort": "condensation of its S–H with the face's O–H group", "lengths_at_its_top_Å": {"S–H, parting": 1.68, "Si–O, parting": 1.74, "H–O, forming": 1.16, "Si–S, forming": 2.47}, "desorption_barrier_of_the_by_product_eV": {"r²SCAN+rVV10": 0.2, "rev-vdW-DF2": 0.06, "optB88-vdW": 0.13, "HSE06-D3(BJ)": 0.06, "ωB97M-V": 0.17, "spread": "0.14 eV (70%)"}, "vibrations": "calculated", "log10_prefactor_per_second_at_250_C": 11.9}, "other_reactions": [{"equation": "BuSH → SBu* + H*, by S–H scission, opening one of the face's Si–O bonds", "notes_on_the_results": {"doubts": ["At 250 °C its product mostly falls back.", "A path with a saddle 0.12 eV lower was passed over, for its poorer product or its other stages."]}}]}}, "inhibitor_layers": {"Ru(0001)": {"form": "a layer of C₄H₉S from BuSH, held by S–Ru bonds (BuSH → C₄H₉S* + ½ H₂)", "molecules_in_the_cell": 9, "molecules_per_nm2": 5.7, "height_Å": 7.7, "bonds_to_the_face": {"S–Ru": {"for_each_molecule": 2.8, "mean_Å": 2.37}}, "share_of_the_face_hidden_from_above": 0.99, "widest_opening_from_above_Å": 0.2, "widest_opening_with_one_missing_Å": 2.3, "energy_of_adding_the_first_eV": {"r²SCAN+rVV10": -2.93, "rev-vdW-DF2": -2.64, "optB88-vdW": -2.6, "spread": "0.33 eV (11%)"}, "loss_by_heat": {"equation": "C₄H₉S* → C₄H₉* + S*", "doubts": ["Some of these results are doubtful; see the notes after them."], "reaction_energy_eV": {"r²SCAN+rVV10": 0.16, "rev-vdW-DF2": 0.11, "optB88-vdW": 0.09, "spread": "0.07 eV (44%)"}, "vibrations": "calculated and estimated", "log10_rate_of_crossing_its_top_per_molecule_per_second": {"r²SCAN+rVV10": [4.7, 6.3, 7.4], "rev-vdW-DF2": [5.4, 6.8, 7.8], "optB88-vdW": [5.0, 6.5, 7.6], "spread": [0.7, 0.5, 0.4]}, "notes_on_the_results": {"doubts": ["By r²SCAN+rVV10 at 250 °C its product mostly falls back, so its rate of crossing is an upper limit on its decomposing by this path.", "In C₄H₉S* → C₄H₉* + S* nothing was followed to the gas. Its products were reached by no joined path, and may still lie far above their lowest places. So the molecule may decompose nearly as fast as it crosses that top.", "Its reaction energy is that of a lower form of the product, to which no way was calculated.", "The layer is crowded, in that its weakest molecule gains 1.0 eV less than a lone one in r²SCAN+rVV10. Any one molecule's loss can relieve that, so a fast loss may only thin the layer.", "Some states of C₄H₉S* → C₄H₈ + SH* were found at another of the layer's molecules than its first path, so the atoms that are listed for those may be a bystander's."]}}, "loss_by_H₂O": {"equation": "C₄H₉S* + H₂O → BuSH + OH*", "doubts": ["Some of these results are doubtful; see the notes after them."], "note": "In r²SCAN+rVV10 its top is crossed far faster than this, and the rate is set by the escape of what leaves.", "reaction_energy_with_the_by_product_adsorbed_eV": {"r²SCAN+rVV10": 0.85, "rev-vdW-DF2": 0.96, "optB88-vdW": 0.89, "spread": "0.11 eV (13%)"}, "reaction_energy_with_the_by_product_in_the_gas_eV": {"r²SCAN+rVV10": 2.14, "rev-vdW-DF2": 2.06, "optB88-vdW": 2.19, "spread": "0.13 eV (6%)"}, "the_same_with_the_product_settled_to_a_lower_form_which_the_rates_do_not_use_eV": {"r²SCAN+rVV10": 1.51, "rev-vdW-DF2": 1.43, "optB88-vdW": 1.52, "spread": "0.09 eV (6%)"}, "vibrations": "calculated", "notes_on_the_results": {"doubts": ["A stretch of its way has no located saddle, and a higher one may lie there.", "The layer is crowded, in that its weakest molecule gains 1.0 eV less than a lone one in r²SCAN+rVV10. Any one molecule's loss can relieve that, so a fast loss may only thin the layer."]}}}, "SiO₂": {"form": "a layer of C₄H₉S from BuSH, held by S–Si bonds, in place of some of the face's OH (BuSH + OH* → C₄H₉S* + H₂O)", "molecules_in_the_cell": 5, "molecules_per_nm2": 3.4, "height_Å": 3.5, "bonds_to_the_face": {"S–Si": {"for_each_molecule": 1.0, "mean_Å": 2.11}}, "share_of_the_face_hidden_from_above": 0.94, "widest_opening_from_above_Å": 1.6, "widest_opening_with_one_missing_Å": 2.4, "face's_protons_left_in_the_cell": {"O–H": 1}, "energy_of_adding_the_first_eV": {"r²SCAN+rVV10": 0.24, "rev-vdW-DF2": 0.19, "optB88-vdW": 0.06, "HSE06-D3(BJ)": 0.06, "ωB97M-V": 0.2, "spread": "0.18 eV (75%)"}, "notes_on_the_results": {"doubts": ["By r²SCAN+rVV10 this form wouldn't be taken up in 100 s at 100 Pa and then stay for a second, between 100 and 300 °C, so the layer may not form.", "At 200 °C, with the inhibitor at 100 Pa and what it gives off at 0.1 Pa, this layer's free energy is about 1.7 eV a cell above that of the clean face, by r²SCAN+rVV10 and a lone molecule's thermal terms. So it would fill only with more of the inhibitor, or less of that gas."]}}}, "precursor_on_a_full_layer": {"Ru(0001)": {"note": "These take the layer as given, though r²SCAN+rVV10 doesn't show it to stay at 150 or 250 or 350 °C.", "whole_molecule": {"held_by": "no bond or hydrogen bond, going by distances", "shortest_distances_Å": {"its H to an inhibitor's H": 2.25}, "height_of_its_Ti_above_the_undisturbed_layer's_highest_heavy_atom_Å": 3.5, "bader_charge_of_the_bound_molecule_e": 0.02, "binding_energy_eV": {"r²SCAN+rVV10": -0.62, "rev-vdW-DF2": -0.52, "optB88-vdW": -0.81, "spread": "0.29 eV (47%)"}, "vibrations": "estimated", "desorption": {"log10_rate_constant_per_second": {"r²SCAN+rVV10": [12.8, "at once", "at once"], "rev-vdW-DF2": ["at once", "at once", "at once"], "optB88-vdW": [10.5, 12.2, "at once"]}}}}, "SiO₂": "It wasn't calculated, since this layer isn't shown to stay at any of these temperatures, by any of the methods."}, "precursor_on_a_layer_with_one_molecule_missing": {"Ru(0001)": {"note": "These take the layer as given, though r²SCAN+rVV10 doesn't show it to stay at 150 or 250 or 350 °C.", "whole_molecule": {"held_by": "no bond or hydrogen bond, going by distances", "shortest_distances_Å": {"its H to an inhibitor's H": 2.19}, "height_of_its_Ti_above_the_undisturbed_layer's_highest_heavy_atom_Å": 2.7, "bader_charge_of_the_bound_molecule_e": 0.01, "binding_energy_eV": {"r²SCAN+rVV10": -0.63, "rev-vdW-DF2": -0.56, "optB88-vdW": -0.86, "spread": "0.30 eV (48%)"}, "vibrations": "estimated", "desorption": {"log10_rate_constant_per_second": {"r²SCAN+rVV10": [12.6, "at once", "at once"], "rev-vdW-DF2": ["at once", "at once", "at once"], "optB88-vdW": [9.9, 11.6, 12.8]}}}, "fastest_reaction_by_r²SCAN+rVV10_at_250_C": {"equation": "Ti(NMe₂)₄ → C₈H₂₃N₄Ti* + H*, by C–H scission", "doubts": ["Some of these results are doubtful; see the notes after them."], "sort": "scission of one of its C–H bonds", "lengths_at_its_top_Å": {"C–H, parting": 1.85}, "reaction_energy_eV": {"r²SCAN+rVV10": 0.34, "rev-vdW-DF2": 0.53, "optB88-vdW": 0.16, "spread": "0.37 eV (109%)"}, "vibrations": "estimated", "log10_prefactor_per_second_at_250_C": 9.0, "notes_on_the_results": {"doubts": ["Its saddle wasn't followed down to the reactants and the products.", "Its product has a TiC₈H₂₃N₄ with no bond to the face or the layer. Whether that would stay wasn't calculated."]}}}, "SiO₂": "It wasn't calculated, since this layer isn't shown to stay at any of these temperatures, by any of the methods."}, "comparison": {"about": "These are calculated steps on ideal slabs, and no forecast of whether or where a film grows, even where the methods agree. A rule that we built on such steps called 22 of 50 published cases of selective deposition rightly (44%), where always saying “no selectivity” gets 25. What follows comes from the same states as the rates above. The precursor's uptake is how often an empty site gains it for at least a second. Where the bound molecule stays that long, every collision is assumed to count, less any that a calculated saddle before that state turns back. Otherwise it's the collisions times the chance of its likeliest reaction that leaves its central atom there. It has a range where a product can fall back or carry that atom off, or where the whole molecule, if it ignored its neighbours, would fill most sites but leaves within a second, as the further step that uses that state up takes a second or no time. Where r²SCAN+rVV10 has a by-product leave within that second, its calculated exit is the further step, and gives no range. By our own criterion the inhibitor stays where a lone molecule takes the layer's form within 100 s at 100 Pa, and then can't return to the gas within a second. A form that loses an H to a metal, or an acidic one to a bare metallic nitride's N or a metal's adsorbed O (whose hop to the metal is assumed), stays instead unless it's over 0.2 eV uphill in free energy, with that H adsorbed or gone as H₂ at 0.1 Pa, and always where we lack the H's energy. The layer is then taken to be complete, unless heat removes one of its molecules, or takes one over the top of a scission on a metal (other than a β hydrogen's), within a second, which may only thin it, and the precursor then has no rate. Nor has it where a form that wouldn't last crosses such a top, or loses one of two fragments other than H, sooner than it returns to the gas. Otherwise, where no form stays the surface is taken to be clean, though a few molecules may still break there, and where only another form does, whose layer wasn't calculated, the precursor has no rate. A layer is full by our own cut-off on what a further molecule gains, and a missing molecule's site is as it was before the inhibitor came. Further bonds, cross-links and reactions of a molecule's leftover ligands are left out, and only a few sorts of loss were searched. A form that has given off a by-product is assumed not to return, though on a hydroxylated oxide it might, by taking a neighbouring OH's proton.", "the_inhibitor's_fate": {"Ru(0001)": {"r²SCAN+rVV10": ["thins or decomposes", "thins or decomposes", "thins or decomposes"], "rev-vdW-DF2": ["thins or decomposes", "thins or decomposes", "thins or decomposes"], "optB88-vdW": ["thins or decomposes", "thins or decomposes", "thins or decomposes"]}, "SiO₂": {"r²SCAN+rVV10": ["reacts too slowly to stay", "reacts too slowly to stay", "reacts too slowly to stay"], "rev-vdW-DF2": ["reacts too slowly to stay", "reacts too slowly to stay", "reacts too slowly to stay"], "optB88-vdW": ["reacts too slowly to stay", "reacts too slowly to stay", "reacts too slowly to stay"], "HSE06-D3(BJ)": ["reacts too slowly to stay", "reacts too slowly to stay", "reacts too slowly to stay"], "ωB97M-V": ["reacts too slowly to stay", "reacts too slowly to stay", "reacts too slowly to stay"]}}, "log10_of_the_precursor's_uptake_on_Ru(0001)_over_that_on_SiO₂": {"without the inhibitor": {"r²SCAN+rVV10": [0.0, 0.0, 0.6], "rev-vdW-DF2": [0.0, 0.4, 1.8], "optB88-vdW": [0.0, 0.0, 0.0], "spread": [0.0, 0.4, 1.8]}}, "at_250_C": {"the inhibitor": "By r²SCAN+rVV10, on Ru(0001) the inhibitor thins or decomposes, and on SiO₂ it reacts too slowly to stay. On Ru(0001) heat breaks up a better-held molecule of the layer in very roughly 10^-6 s (C₄H₉S* → C₄H₉* + S*, +0.2 eV), though its fragments may rejoin. What that leaves can differ from the calculated gap.", "without the inhibitor": "By r²SCAN+rVV10, on Ru(0001) the precursor binds by 3.7 eV and stays, and is assumed to be taken up at every collision, which is an upper limit, as any barrier on its way in is left out. On SiO₂ the precursor is taken up by reacting (O–H* + Ti(NMe₂)₄ → O–Ti(NMe₂)₃* + HNMe₂), at about 10^4 s⁻¹. On SiO₂ part of that reaction's way has no calculated top, so the rate may be too high. Its calculated uptake is within tenfold on the two by all 3 methods. It's over 1 s⁻¹ on both by all 3 methods."}}, "run_times": {"about": "Measured hours of all the calculations that this pair draws on, most of which other records share. A card is a GPU.", "programs": ["dft", "dft", "PET-MAD-S 1.6.0", "dft-python", "simple-dftd3 1.7"], "r²SCAN+rVV10": {"core_hours": 2561.53}, "rev-vdW-DF2": {"core_hours": 239.51}, "optB88-vdW": {"core_hours": 328.39}, "HSE06-D3(BJ)": {"core_hours": 2.13, "card_hours": 0.11}, "ωB97M-V": {"core_hours": 5.18, "card_hours": 0.2}, "searches, and other runs": {"core_hours": 848.87, "card_hours": 0.26}}}